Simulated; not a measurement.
{"formula": "PdAu8Al2", "space_group": "C2/m", "property": "orbital make-up of the electronic states", "method": {"name": "r²SCAN, with Löwdin's projections of the states", "program": "our DFT code", "known_error": "In our tests on 61 crystals, our DFT code and VASP agreed within 0.05 eV on a centre and 1 point on a share nine times in ten, but another choice of orbitals often changes a share by 10 to 60% of itself, and typically moves a centre by 0.1 eV, or by 0.3 for an early metal's d and 0.7 for a metal's p."}, "notes": ["Our DFT code projects the states on free atoms' orbitals, made orthogonal by Löwdin's method, and our own script averages over energy, so counts and shares are approximate.", "A shell's centre is the mean energy of the middle 80% of its filled states, over all its element's atoms, and its marks are the means around their 10% and 90% points. Its count includes its share of the bonds, so a formally empty shell has one too.", "Energies are from the Fermi level, and states are counted down to −12 eV, or −17 for Al 3p. A shell may have gaps between its marks, so its centre is a mean and needn't be a level. Weight in a distant band can pull a mark far out, and the centre too.", "Densities of states are of both spins, and are converged to about 5%, except beside narrow peaks and in dips. Those at the Fermi level are averaged over about 0.1 eV, so beside a steep edge they take in its tail.", "These states are calculated without spin–orbit coupling, which would split Au 5d."], "caution": "Some of these results are doubtful; see the notes after them.", "structure": {"cell": {"a": 14.27, "b": 4.133, "c": 6.614, "beta": 109.54}, "sites": [["Pd", "2a", 0, 0, 0], ["Au", "4i", 0.1059, 0, 0.4625], ["Au", "4i", 0.179, 0, 0.9232], ["Au", "4i", 0.3518, 0, 0.7862], ["Au", "4i", 0.4555, 0, 0.2711], ["Al", "4i", 0.2786, 0, 0.3426]], "relaxed_in": "r²SCAN", "starting_structure": "a calculated one from the Alexandria database"}, "values": {"filled_shells": {"Pd 4d": {"electrons_per_atom": 9.5, "centre_eV": -2.16, "lower_mark_eV": -4.9, "upper_mark_eV": -1.0}, "Au 5d": {"electrons_per_atom": 9.7, "centre_eV": -4.87, "lower_mark_eV": -6.8, "upper_mark_eV": -2.8}, "Al 3p": {"electrons_per_atom": 2.5, "centre_eV": -4.81, "lower_mark_eV": -8.3, "upper_mark_eV": -0.7}}, "states_at_the_fermi_level_per_eV_per_atom": 0.29, "mean_states_per_eV_per_atom_in_ranges_from_the_fermi_level": {"−1.5 to 0 eV": 0.44, "−0.3 to 0 eV": 0.32, "0 to 0.3 eV": 0.29, "0 to 1.5 eV": 0.27}, "shares_at_the_fermi_level_percent": {"Au 5d": 22, "Al 3p": 21, "Pd 4d": 12, "the rest": 45}, "states_at_the_fermi_level_per_eV_per_atom_of_its_element": {"Pd 4d": 0.38, "Au 5d": 0.09, "Al 3p": 0.34}}, "ground_state": {"method": "r²SCAN", "program": "our DFT code", "energy_above_hull_meV_per_atom": 66, "magnetic_order": "none"}, "notes_on_the_results": {"notes": ["Within 1.5 eV of the Fermi level the density of states, per eV and atom and averaged over about 0.1 eV, is highest (0.71) at −1.35 eV. Within 1.5 eV of the Fermi level it is lowest (0.25) at +0.45 eV.", "The rest of the states lies in shells that aren't named, such as most elements' outer s, or in no orbital, as between the atoms. At the Fermi level it is so large that the named shells are a poor description. Most metals' empty p shells aren't projected on, so their neighbours' counts and shares take in part of that weight."]}, "run_times": {"this_property": ["Our DFT code, r²SCAN single point with density of states (11 atoms, 486 k-points, 3,179-point k-mesh for the density of states): 65 s on 16 vCPUs (AMD EPYC)."]}}